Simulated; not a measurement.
{"material": "amorphous Hf₉₂Ge₈ oxide", "family": "optical oxide films and glasses", "design": {"base": "Hf", "second": "Ge", "second_percent": 8, "third": null, "third_percent": 0, "fourth": null, "fourth_percent": 0}, "nominal_atomic_percent": {"Ge": 2.67, "Hf": 30.67, "O": 66.67}, "method": "One cell of this glass, which learned potentials quenched from the melt and DFT then relaxed. One cell's values scatter about the glass's. Springs kept the hot anions from pairing. So fast a quench leaves more disorder than a real glass has, and the composition may really crystallise or unmix. VASP then calculated the cells in r²SCAN+rVV10 at one k-point, without spin. A cell counts as relaxed if no force is over 0.15 eV/Å. A learned potential proposes how the ions follow a strain or a field, and directions in which it slides are pinned. That can leave one cell's modulus a fifth too high. The moduli are Voigt's averages, an upper bound. Neighbours are counted within 1.32 times the cation's usual distance to its three nearest anions, and their means are over the cations. The mean bond length averages each kind of bond's median. The formation energy is from the elements' crystals and molecules, whose runs had their own cutoff and k-meshes, with no correction. The electrons' responses are plain r²SCAN's. The spectrum is of independent electrons on a finer mesh, with the empty bands raised by HSE06's shift. Tauc's line is fitted where α is 30,000 to 200,000 per cm, and no gap is given where it ends well below the cells' lowest transitions. The index is at 633 nm, from ε∞ in a finite field, with that spectrum's dispersion.", "check_against_measurements": {"summary": "Against measurements on dense films and bulk glasses of oxides and oxynitrides, this method's mean error, and its root-mean-square error in a change, were: density 1% low and 5% (45 cases); Young's modulus 18% low and 21% (29 cases); index 1% high and 3% (34 cases); dielectric constant κ 3% low and 37% (76 cases); Tauc gap 13% low and 23% (31 cases, and 1 with no value). Over amorphous materials of all sorts, they were 1% high and 2% for 50 bond lengths, and 1% high and 13% for 53 coordination numbers. No formation energy or thermal conductivity was compared.", "properties": {"density": {"bar": "met", "least_change_taken_as_resolved": "12%"}, "Young's modulus": {"bar": "missed, with an error in a change of 21% (23% among films), against a bar of 11% and 64% for predicting no change", "least_change_taken_as_resolved": "26%"}, "refractive index": {"bar": "missed, with an error in a change of 4.1% among films, against a bar of 3.5% and 19% for predicting no change", "least_change_taken_as_resolved": "7%"}, "dielectric constant κ": {"bar": "missed, with an error in a change of 37% (45% among films), against a bar of 15% and 90% for predicting no change", "least_change_taken_as_resolved": "57%"}, "Tauc gap": {"bar": "missed, with an error in a change of 23%, against a bar of 9% and 39% for predicting no change", "least_change_taken_as_resolved": "26%"}, "mean bond length": {"bar": "missed, with an error in a change of 2.7% among films, against a bar of 2% and 22% for predicting no change", "least_change_taken_as_resolved": "4%"}, "mean coordination number": {"bar": "missed, with an error in a change of 13% (15% among films), against a bar of 10% and 69% for predicting no change", "least_change_taken_as_resolved": "17%"}}}, "atoms_in_the_cell": {"Ge": 3, "Hf": 31, "O": 68}, "density_g_per_cm3": 9.209, "youngs_modulus_gpa": 168.711, "mean_coordination": 6.412, "mean_bond_length_angstrom": 2.089, "formation_energy_ev_per_atom": -3.578, "static_dielectric_constant": 18.143, "refractive_index": 2.084, "tauc_gap_ev": 5.585, "bulk_modulus_gpa": 154.901, "shear_modulus_gpa": 63.98, "electronic_dielectric_constant": 4.221, "hse06_gap_between_levels_at_gamma_ev": 5.511, "failures": [], "structure_from_the_learned_potential": {"cubic_cell_side_angstrom": 10.754, "positions_angstrom": {"Ge": [[8.617, 7.846, 10.333], [6.383, 9.41, 10.592], [9.059, 1.692, 10.004]], "Hf": [[2.08, 2.639, 6.09], [6.659, 0.687, 7.582], [0.795, 8.312, 6.359], [3.874, 7.371, 1.214], [1.438, 4.986, 2.242], [8.784, 4.361, 1.182], [8.326, 10.011, 4.449], [10.53, 5.084, 5.422], [6.395, 5.728, 9.693], [4.412, 8.203, 4.499], [3.467, 10.611, 6.372], [5.125, 1.31, 3.987], [7.252, 6.719, 3.977], [1.147, 0.149, 8.947], [2.379, 2.151, 1.303], [6.857, 4.357, 6.315], [6.62, 8.169, 7.017], [2.299, 10.247, 3.378], [3.55, 5.627, 7.552], [5.66, 4.722, 2.076], [9.41, 2.35, 6.645], [3.911, 8.451, 8.784], [0.962, 7.349, 10.403], [10.344, 10.039, 1.189], [10.259, 7.452, 3.11], [3.957, 2.729, 9.095], [6.063, 1.885, 0.625], [0.795, 3.58, 9.287], [9.405, 5.875, 8.406], [3.967, 4.742, 4.673], [10.452, 1.786, 3.485]], "O": [[8.752, 4.042, 5.605], [10.452, 6.591, 6.758], [9.671, 3.35, 10.193], [0.475, 1.893, 7.844], [10.297, 5.547, 1.78], [4.655, 8.915, 6.727], [9.958, 7.976, 0.971], [0.43, 5.574, 9.499], [5.767, 2.662, 2.498], [10.055, 7.757, 9.215], [10.215, 8.669, 4.896], [3.19, 1.645, 7.429], [6.864, 7.685, 0.145], [9.445, 0.952, 5.175], [3.559, 4.825, 2.673], [8.342, 8.283, 3.166], [3.741, 2.718, 4.815], [5.024, 5.877, 0.548], [7.282, 2.348, 6.582], [9.401, 0.085, 2.777], [2.963, 10.137, 8.369], [6.011, 4.728, 4.273], [5.243, 0.842, 6.2], [6.858, 0.415, 3.911], [7.153, 6.406, 6.055], [2.94, 7.131, 10.005], [2.105, 1.8, 9.949], [4.748, 4.562, 9.066], [6.75, 4.011, 0.359], [6.058, 9.621, 8.795], [3.552, 0.988, 2.529], [2.372, 8.957, 5.218], [0.927, 6.067, 3.973], [7.656, 9.9, 6.585], [1.149, 9.419, 10.437], [5.719, 1.685, 9.191], [5.964, 10.714, 0.896], [4.58, 8.8, 10.722], [4.002, 6.553, 5.569], [0.212, 2.973, 5.245], [10.277, 4.156, 7.581], [7.757, 7.341, 8.536], [6.423, 8.451, 4.853], [1.885, 6.815, 1.429], [8.528, 5.9, 10.388], [7.509, 5.504, 2.284], [5.259, 6.913, 2.996], [4.832, 4.338, 6.578], [0.442, 9.852, 7.446], [1.397, 3.046, 2.909], [2.188, 4.682, 5.836], [4.213, 10.294, 4.413], [1.017, 0.718, 2.024], [1.606, 3.928, 0.474], [3.426, 8.672, 2.722], [1.933, 0.784, 5.09], [8.567, 1.313, 8.39], [4.164, 2.686, 0.371], [2.45, 3.982, 8.215], [7.523, 4.761, 8.204], [9.192, 6.125, 4.288], [0.748, 9.073, 2.632], [10.433, 0.692, 10.374], [2.394, 7.375, 7.591], [8.037, 1.695, 0.593], [8.326, 9.644, 10.591], [9.347, 3.055, 2.593], [5.192, 6.89, 8.26]]}}, "structure_relaxed_by_dft": {"cubic_cell_side_angstrom": 10.724, "positions_angstrom": {"Ge": [[8.606, 7.83, 10.275], [6.371, 9.387, 10.588], [9.025, 1.695, 9.965]], "Hf": [[2.047, 2.633, 6.083], [6.641, 0.675, 7.564], [0.781, 8.285, 6.337], [3.859, 7.336, 1.224], [1.428, 4.97, 2.234], [8.76, 4.361, 1.172], [8.318, 9.972, 4.434], [10.499, 5.069, 5.396], [6.376, 5.713, 9.677], [4.391, 8.178, 4.496], [3.435, 10.576, 6.362], [5.107, 1.302, 3.989], [7.237, 6.704, 3.961], [1.165, 0.158, 8.925], [2.379, 2.139, 1.303], [6.827, 4.337, 6.302], [6.603, 8.139, 6.994], [2.282, 10.21, 3.364], [3.532, 5.626, 7.554], [5.638, 4.692, 2.079], [9.375, 2.342, 6.615], [3.93, 8.443, 8.773], [0.979, 7.329, 10.338], [10.295, 10.02, 1.164], [10.234, 7.43, 3.071], [3.95, 2.72, 9.066], [6.045, 1.879, 0.622], [0.793, 3.562, 9.26], [9.381, 5.844, 8.373], [3.948, 4.719, 4.675], [10.439, 1.772, 3.475]], "O": [[8.716, 4.041, 5.591], [10.403, 6.579, 6.725], [9.622, 3.362, 10.138], [0.468, 1.897, 7.819], [10.266, 5.547, 1.777], [4.636, 8.886, 6.711], [9.938, 7.953, 0.941], [0.431, 5.55, 9.471], [5.74, 2.645, 2.495], [10.048, 7.742, 9.153], [10.171, 8.662, 4.877], [3.161, 1.635, 7.411], [6.859, 7.662, 0.149], [9.425, 0.941, 5.155], [3.54, 4.829, 2.664], [8.315, 8.258, 3.13], [3.723, 2.705, 4.815], [5.027, 5.86, 0.554], [7.247, 2.335, 6.548], [9.372, 0.084, 2.766], [2.983, 10.122, 8.373], [5.988, 4.701, 4.273], [5.214, 0.83, 6.202], [6.84, 0.418, 3.931], [7.137, 6.383, 6.036], [2.963, 7.086, 9.969], [2.115, 1.799, 9.916], [4.73, 4.558, 9.055], [6.742, 3.986, 0.359], [6.033, 9.585, 8.777], [3.544, 0.974, 2.521], [2.359, 8.921, 5.194], [0.933, 6.063, 3.956], [7.64, 9.868, 6.572], [1.151, 9.405, 10.407], [5.707, 1.666, 9.179], [5.949, 10.679, 0.939], [4.572, 8.777, 10.715], [3.984, 6.531, 5.578], [0.196, 2.965, 5.216], [10.26, 4.145, 7.534], [7.748, 7.322, 8.509], [6.405, 8.431, 4.843], [1.868, 6.794, 1.411], [8.517, 5.884, 10.356], [7.483, 5.479, 2.282], [5.239, 6.882, 3.001], [4.802, 4.317, 6.582], [0.481, 9.853, 7.399], [1.423, 3.035, 2.921], [2.161, 4.671, 5.823], [4.194, 10.261, 4.409], [1.005, 0.72, 2.004], [1.581, 3.904, 0.478], [3.413, 8.641, 2.715], [1.909, 0.777, 5.066], [8.537, 1.306, 8.351], [4.152, 2.703, 0.373], [2.443, 3.967, 8.19], [7.499, 4.741, 8.185], [9.17, 6.112, 4.264], [0.736, 9.051, 2.617], [10.415, 0.716, 10.335], [2.363, 7.378, 7.591], [8.019, 1.664, 0.598], [8.314, 9.637, 10.545], [9.349, 3.049, 2.569], [5.191, 6.875, 8.242]]}}, "run_times": ["melt and quench on the learned potential PET-MAD-S 1.6 (with VASP's single points, to correct its pressure), 6 runs (99 to 102 atoms): 4,153 to 6,294 s each on 4 vCPUs (AMD EPYC, Intel Xeon).", "r²SCAN+rVV10 relaxation in VASP, 6 runs (99 to 102 atoms): 505 to 1,261 s each on 16 vCPUs (AMD EPYC, Intel Xeon).", "r²SCAN response to a field in VASP, 4 runs (99 to 102 atoms): 2,092 to 2,580 s each on 16 vCPUs (AMD EPYC).", "r²SCAN+rVV10 force constants in VASP, 4 runs (99 to 102 atoms): 1,067 to 1,707 s each on 16 vCPUs (AMD EPYC, Intel Xeon).", "r²SCAN+rVV10 elastic constants in VASP, 6 runs (99 to 102 atoms): 1,737 to 2,545 s each on 16 vCPUs (AMD EPYC, Intel Xeon).", "HSE06 levels in VASP, 4 runs (99 to 102 atoms): 299 to 448 s each on 16 vCPUs (AMD EPYC, Intel Xeon).", "r²SCAN optical spectrum in VASP, 4 runs (99 to 102 atoms): 801 to 1,399 s each on 16 vCPUs (AMD EPYC, Intel Xeon)."]}